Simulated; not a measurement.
{"formula": "In3CrF6", "space_group": "Fm-3m", "property": "phonon spectrum", "method": {"name": "harmonic phonons by finite displacements in r²SCAN+U", "program": "Our DFT code for the forces and phonopy 4.13 for the interpolation, with our own scripts for the force constants and sums", "known_error": "In our tests of r²SCAN, 11 of 136 crystals with a measured structure had an imaginary mode, and in 7 crystals whose lowest mode was at 20i to 73i cm⁻¹, VASP's lay within 9 cm⁻¹ of it."}, "notes": ["The force constants are from frozen waves at 4 distinct wavevectors, on a superlattice that is at least 12 Å across.", "Its magnetic state has less symmetry than its space group, as has any distortion that comes with it, which can split modes, and where it makes two kinds of one named point, the softer is listed.", "The LO–TO splitting is from Born charges and ε∞ found by perturbation theory in our DFT code with PBEsol+U, on the crystal as relaxed in PBEsol+U, with a U of 2.8 eV on Cr, so the longitudinal modes and the highest frequency are less sure than the rest.", "The optical frequencies at Γ are without the shift of the longitudinal modes.", "The zone's boundary is listed only where a wave doubles the cell.", "The dispersion's lines are in the reciprocal axes of the conventional cell, and run from Γ up to the wave that doubles the primitive cell. A point with * is interpolated, which is least sure for the lowest branches, and can make a real mode imaginary. At ζ = 0 the longitudinal modes have their shift for that direction. The moments make some equivalent directions unlike. Each line is only one of those, and its indices don't say which.", "A negative frequency is an imaginary one.", "The remaining notes are on the crystal's structure and ground state.", "In our tests on five chlorides and bromides, the gap in r²SCAN with a U was up to 1.5 eV too narrow. We have tested no fluoride, whose gap may be several eV too narrow.", "r²SCAN+U can choose the wrong magnetic order, or give one to a crystal that really has none."], "caution": "Some of these results are doubtful; see the notes after them.", "structure": {"cell": {"a": 8.894}, "sites": [["In", "4a", 0, 0, 0], ["In", "8c", 0.25, 0.25, 0.25], ["Cr", "4b", 0.5, 0.5, 0.5], ["F", "24e", 0.2846, 0, 0]], "relaxed_in": "r²SCAN+U (U = 1 eV on Cr)", "starting_structure": "a calculated one from the Alexandria database"}, "values": {"has_imaginary_modes": true, "most_imaginary_frequency_cm-1": -91, "most_imaginary_at": "L", "highest_frequency_cm-1": 543, "optical_frequencies_at_gamma_cm-1": [-79, -79, -79, -55, -55, -55, -21, -21, -21, 81, 81, 81, 153, 153, 153, 183, 183, 183, 247, 247, 247, 427, 427, 475, 475, 476, 507], "highest_longitudinal_frequency_at_gamma_cm-1": 543, "frequencies_at_zone_boundary_cm-1": {"L": [-91, -91, -76, -38, -38, -29, -29, 0, 30, 48, 48, 81, 81, 97, 99, 149, 149, 152, 192, 192, 215, 266, 266, 283, 395, 395, 500, 500, 502, 540], "X": [-86, -86, -78, -60, -57, -57, -26, -22, -22, 10, 10, 71, 79, 85, 85, 144, 144, 154, 197, 197, 225, 256, 256, 285, 427, 443, 476, 476, 482, 510]}, "dispersion_cm-1": {"(ζ, 0, 0)": {"ζ = 0": [-79, -79, -79, -55, -55, -21, -21, -21, 0, 0, 0, 56, 81, 81, 145, 153, 153, 154, 183, 183, 183, 247, 247, 248, 427, 427, 475, 475, 507, 534], "ζ = 1/2*": [-85, -85, -79, -47, -46, -33, -32, -21, 29, 30, 45, 71, 84, 84, 106, 148, 148, 153, 189, 189, 205, 254, 255, 274, 409, 430, 477, 478, 507, 534], "ζ = 2/3*": [-86, -86, -79, -50, -50, -30, -29, -23, 26, 26, 34, 73, 81, 85, 86, 146, 146, 154, 193, 193, 215, 256, 256, 282, 414, 430, 477, 477, 505, 523], "ζ = 1": [-86, -86, -78, -60, -57, -57, -26, -22, -22, 10, 10, 71, 79, 85, 85, 144, 144, 154, 197, 197, 225, 256, 256, 285, 427, 443, 476, 476, 482, 510]}, "(ζ, ζ, 0)": {"ζ = 0": [-79, -79, -79, -55, -55, -21, -21, -21, 0, 0, 0, 49, 81, 81, 150, 153, 153, 155, 183, 183, 183, 247, 247, 248, 427, 427, 475, 475, 507, 525], "ζ = 1/2*": [-90, -89, -80, -41, -34, -27, -23, -16, 26, 34, 37, 78, 81, 85, 102, 148, 150, 150, 194, 201, 204, 264, 266, 277, 392, 421, 480, 499, 506, 531], "ζ = 2/3*": [-91, -87, -82, -41, -37, -24, -22, -14, 8, 32, 32, 66, 82, 83, 93, 146, 147, 151, 197, 204, 210, 263, 274, 276, 400, 423, 481, 494, 503, 520], "ζ = 1": [-86, -86, -78, -60, -57, -57, -26, -22, -22, 10, 10, 71, 79, 85, 85, 144, 144, 154, 197, 197, 225, 256, 256, 285, 427, 443, 476, 476, 482, 510]}, "(ζ, ζ, ζ)": {"ζ = 0": [-79, -79, -79, -55, -55, -21, -21, -21, 0, 0, 0, 61, 81, 81, 141, 153, 153, 154, 183, 183, 183, 247, 247, 248, 427, 427, 475, 475, 507, 540], "ζ = 1/4*": [-86, -86, -78, -44, -43, -28, -28, -25, 32, 33, 39, 66, 82, 82, 127, 151, 151, 152, 188, 188, 199, 256, 256, 267, 409, 409, 490, 490, 504, 540], "ζ = 1/2": [-91, -91, -76, -38, -38, -29, -29, 0, 30, 48, 48, 81, 81, 97, 99, 149, 149, 152, 192, 192, 215, 266, 266, 283, 395, 395, 500, 500, 502, 540]}}, "density_of_states": {"bin_width_cm-1": 40, "percent_of_modes": [8, 5, 9, 10, 6, 4, 9, 1, 0, 1, 5, 1, 10, 2], "percent_imaginary": 26.9}, "mean_frequency_cm-1": null, "zero_point_energy_meV_per_atom": null, "vibrational_entropy_J_per_K_mol_atoms": null, "isochoric_heat_capacity_J_per_K_mol_atoms": null}, "ground_state": {"method": "r²SCAN+U", "program": "our DFT code", "energy_above_hull_meV_per_atom": 94, "magnetic_order": "antiferromagnetic"}, "notes_on_the_results": {"notes": ["There are imaginary modes at 4 of the 4 wavevectors that were calculated. The lowest calculated mode is 91i cm⁻¹ at L. It has 97% of its kinetic energy on F. F moves furthest. So the crystal would distort at 0 K, unless zero-point motion prevents it. Heat can make such a structure stable, which harmonic phonons can't show.", "The sums over the modes don't count as values, since they need every mode to be real. With every imaginary mode, which is 26.9% of all, taken as a real one of the same size, the sums over the zone give a mean frequency of 184 cm⁻¹, a zero-point energy of 34.2 meV per atom, and at 298 K an entropy of 40.8 and a heat capacity of 22.5 J/(K·mol of atoms). The lowest gap in the spectrum runs from 158 to 183 cm⁻¹.", "The forces are those of its calculated antiferromagnetic order at 0 K.", "The remaining notes are on the crystal's structure and ground state.", "Another structure of this formula, one from Alexandria in space group R-3, lies 73 meV per atom below the crystal."]}, "run_times": {"this_property": ["Our DFT code, r²SCAN+U single point (20 atoms, 64 k-points, spin-polarised): 45 s on 4 vCPUs (Intel Xeon).", "Our DFT code, r²SCAN+U single point, 35 runs (spin-polarised): from 16 s (20 atoms, 64 k-points) to 1.8 min (40 atoms, 32 k-points) on 16 vCPUs, summing to 30 min.", "Our DFT code, PBEsol+U single point (20 atoms, 32 k-points, spin-polarised): 13 s on 4 vCPUs (Intel Xeon).", "Our DFT code, PBEsol+U relaxation, 3 runs (20 atoms, spin-polarised): from 10 s (32 k-points, 2 steps) to 19 s (32 k-points, 12 steps) on 16 vCPUs (Intel Xeon), summing to 42 s.", "Our DFT code, PBEsol+U single point with band energies, 2 runs (20 atoms, 100 k-points, spin-polarised): 17 s (bands at 40 k-points) and 21 s (bands at 28 k-points) on 16 vCPUs (Intel Xeon).", "Our DFT code, PBEsol+U DFPT permittivity and Born charges with their ground state (20 atoms, 49 k-points, further k-points of its own for the field's response, spin-polarised): 41 s on 16 vCPUs (Intel Xeon).", "phonopy, phonon spectrum and thermal properties from given force constants (10 atoms): 4 s on 4 vCPUs (Intel Xeon).", "phonopy, phonon density of states from given force constants (10 atoms): 3 s on 4 vCPUs (Intel Xeon).", "phonopy, phonon dispersion from given force constants (10 atoms): 2 s on 4 vCPUs (Intel Xeon).", "Together these used 8.5 vCPU-hours."]}}